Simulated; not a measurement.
{"formula": "FeO", "space_group": "C2/c", "property": "orbital make-up of the electronic states", "method": {"name": "r²SCAN+U (U = 2.5 eV on Fe), with Löwdin's projections of the states", "program": "our DFT code", "known_error": "In our tests on eleven compounds of Cr to Ni, VASP's U, which acts on other orbitals than our DFT code's, gave the d states 1 to 9 points more of the valence edge, in one made the lowest empty state another band's, and moved the d states' centre up by up to 0.4 eV and the anion's p down by up to 0.6 in the five where those were compared, while another choice of orbitals often changes a share by 10 to 60% of itself."}, "notes": ["Our DFT code projects the states on free atoms' orbitals, made orthogonal by Löwdin's method, and our own script averages over energy, so counts and shares are approximate.", "A shell's centre is the mean energy of the middle 80% of its filled states, over all its element's atoms, and its marks are the means around their 10% and 90% points. Its count includes its share of the bonds, so a formally empty shell has one too.", "What a shell has below the lowest energy that is counted, as in the 2s bands of N, O and F, is left out, so its count can be short.", "Energies are from the valence-band top, and states are counted down to −12 eV. A shell may have gaps between its marks, so its centre is a mean and needn't be a level. Weight in a distant band can pull a mark far out, and the centre too.", "The U lowers the filled states of the shell that it acts on and raises the empty ones, so these figures depend on its size.", "The shares of the highest filled and the lowest empty state are means over any states that are degenerate with them. Those within 0.3 eV can differ, since a flatter band nearby can outweigh that state.", "The remaining notes are on the crystal's structure and ground state.", "In our tests on oxides, the gap in r²SCAN with a U missed measured ones by 0.5 eV on average, and was about as often too wide as too narrow.", "r²SCAN+U can choose the wrong magnetic order, or give one to a crystal that really has none.", "With a U, an order of the d orbitals can distort a crystal far more than it really does."], "caution": "Some of these results are doubtful; see the notes after them.", "values": {"filled_shells": {"Fe 3d": {"electrons_per_atom": 6.2, "centre_eV": -3.48, "lower_mark_eV": -6.2, "upper_mark_eV": -0.5}, "O 2p": {"electrons_per_atom": 5.3, "centre_eV": -4.24, "lower_mark_eV": -6.6, "upper_mark_eV": -1.5}}, "shares_within_0.3_eV_of_the_valence_band_top_percent": {"Fe 3d": 88, "O 2p": 11, "the rest": 1}, "shares_within_0.3_eV_of_the_conduction_band_bottom_percent": {"O 2p": 6, "Fe 3d": 6, "the rest": 89}, "shares_of_the_highest_filled_state_percent": {"Fe 3d": 87, "O 2p": 12, "the rest": 1}, "shares_of_the_lowest_empty_state_percent": {"Fe 3d": 5, "O 2p": 2, "the rest": 93}}, "structure": {"cell": {"a": 5.416, "b": 3.06, "c": 5.362, "beta": 112.07}, "sites": [["Fe", "4c", 0.25, 0.25, 0], ["O", "4e", 0, 0.2037, 0.25]], "relaxed_in": "r²SCAN+U (U = 2.5 eV on Fe)", "starting_structure": "a calculated one from the Materials Project"}, "ground_state": {"method": "r²SCAN+U", "program": "our DFT code", "energy_above_hull_meV_per_atom": 10, "magnetic_order": "antiferromagnetic"}, "notes_on_the_results": {"notes": ["The rest of the states lies in shells that aren't named, such as most elements' outer s, or in no orbital, as between the atoms. At the conduction-band bottom it is so large that the named shells are a poor description. Most metals' empty p shells aren't projected on, so their neighbours' counts and shares take in part of that weight.", "The remaining notes are on the crystal's structure and ground state.", "The crystal's relaxation began in space group C2/m with 4 atoms in the primitive cell, and didn't keep that symmetry.", "The lowest calculated mixture of competing phases rests on the fitted energy of Fe, with which that metal's compounds are usually off by 0.1 eV for each of its atoms, and seldom by over 0.3. Alloys and other metal-rich compounds of Fe are left out in r²SCAN+U, and one of them might lower the mixture.", "The electrons with a U may settle in several states, and this is the lowest that a search found in this cell."]}, "run_times": {"this_property": ["Our DFT code, r²SCAN+U single point with density of states (8 atoms, 200 k-points, 2,178-point k-mesh for the density of states, spin-polarised): 29 s on 16 vCPUs (AMD EPYC)."]}}